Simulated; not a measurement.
{"formula": "Rb6PbCl8", "space_group": "R-3", "property": "orbital make-up of the electronic states", "method": {"name": "r²SCAN+rVV10, with Löwdin's projections of the states", "program": "our DFT code", "known_error": "In our tests on 61 crystals, our DFT code and VASP agreed within 0.05 eV on a centre and 1 point on a share nine times in ten, but another choice of orbitals often changes a share by 10 to 60% of itself, and typically moves a centre by 0.1 eV, or by 0.3 for an early metal's d and 0.7 for a metal's p."}, "notes": ["Our DFT code projects the states on free atoms' orbitals, made orthogonal by Löwdin's method, and our own script averages over energy, so counts and shares are approximate.", "A shell's centre is the mean energy of the middle 80% of its filled states, over all its element's atoms, and its marks are the means around their 10% and 90% points. Its count includes its share of the bonds, so a formally empty shell has one too.", "Energies are from the valence-band top, and states are counted down to −17 eV. A shell may have gaps between its marks, so its centre is a mean and needn't be a level. Weight in a distant band can pull a mark far out, and the centre too.", "The shares of the highest filled and the lowest empty state are means over any states that are degenerate with them. Those within 0.3 eV can differ, since a flatter band nearby can outweigh that state.", "The rest of the states lies in shells that aren't named, such as most elements' outer s, or in no orbital, as between the atoms. At the lowest empty state it is so large that the named shells are a poor description. Most metals' empty p shells aren't projected on, so their neighbours' counts and shares take in part of that weight.", "These states are calculated without spin–orbit coupling, which would split Pb 6p and Rb 4p.", "The remaining notes are on the crystal's structure and ground state.", "Without spin–orbit coupling, the gap in r²SCAN+rVV10 of a halide of Tl or Pb is typically about 10% too narrow.", "With spin–orbit coupling a gap in r²SCAN+rVV10 is usually too narrow, so it needn't be nearer the real one than the gap without."], "structure": {"cell": {"a": 9.51, "c": 19.15}, "sites": [["Rb", "18f", 0.0156, 0.4044, 0.9199], ["Pb", "3a", 0, 0, 0], ["Cl", "6c", 0, 0, 0.3414], ["Cl", "18f", 0.0085, 0.2549, 0.0853]], "relaxed_in": "r²SCAN+rVV10", "starting_structure": "a calculated one from the Alexandria database"}, "values": {"filled_shells": {"Rb 4p": {"electrons_per_atom": 6.0, "centre_eV": -8.98, "lower_mark_eV": -9.2, "upper_mark_eV": -8.8}, "Pb 6s": {"electrons_per_atom": 1.9, "centre_eV": -5.67, "lower_mark_eV": -7.2, "upper_mark_eV": -0.1}, "Pb 6p": {"electrons_per_atom": 1.3, "centre_eV": null, "lower_mark_eV": null, "upper_mark_eV": -2.2}, "Cl 3p": {"electrons_per_atom": 5.7, "centre_eV": -1.17, "lower_mark_eV": -2.1, "upper_mark_eV": -0.5}}, "shares_within_0.3_eV_of_the_valence_band_top_percent": {"Cl 3p": 78, "Pb 6s": 20, "the rest": 2}, "shares_within_0.3_eV_of_the_conduction_band_bottom_percent": {"Pb 6p": 59, "Cl 3p": 14, "the rest": 27}, "shares_of_the_highest_filled_state_percent": {"Cl 3p": 78, "Pb 6s": 20, "the rest": 2}, "shares_of_the_lowest_empty_state_percent": {"Pb 6p": 49, "Cl 3p": 12, "the rest": 40}}, "ground_state": {"method": "r²SCAN+rVV10", "program": "our DFT code", "energy_above_hull_meV_per_atom": 27, "magnetic_order": "none"}, "notes_on_the_results": {"notes": ["Part of Pb 6p lies far down, among the s bands, which pull its lower mark down to −13.7 eV, and can pull its centre too, which comes out at −4.00 eV, so neither is given as a value.", "The highest energy at which Rb 4p holds most of the states is −8.78 eV, and the next band begins 2.20 eV above that."]}, "run_times": {"this_property": ["Our DFT code, r²SCAN+rVV10 single point with density of states (15 atoms, 4×4×4 k-mesh, 8×8×8 k-mesh for the density of states): 41 s on 16 vCPUs (Intel Xeon)."]}}